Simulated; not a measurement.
{"what": "The least recoil energy that knocks O off a surface, as in sputtering and in the ion step of plasma atomic layer etching", "surface": "fluorinated α-Al₂O₃(0001), with 15.3 bridging F per nm²", "kick": "It's given to the O atom, along the outward normal.", "series": "Other records change the material, its ending, the modifier, its coverage, the kicked atoms or the angle.", "method": "Born–Oppenheimer molecular dynamics in plane-wave PAW DFT, with r²SCAN in VASP, a cutoff of 400 eV and no dipole correction. It has Γ alone, Gaussian smearing of 0.08 eV, whose free energy it follows, and the PAW files Al, F and O.", "search": "The kicked atoms are given one common velocity, and the rest start still, at 0 K. Velocity Verlet moves them on VASP's forces, with no thermostat and a time step that keeps each move under about 0.1 Å. As bonds stretch, the electrons are solved again from spin-polarised starts, and a lower state is taken. A trial near the threshold then goes back to about where that state became the lower. The energy that it still gains is added to the outward motion of the kicked atoms and their ligands. A trial ends once the leading atom has turned back, or has come clear, with whatever it carries, by 2.5 Å more than the covalent radii's sum and at least 4 Å, or by 0.8 Å less once it's over the whole slab and pulled by under 0.2 eV/Å. One that does neither in 1.6 ps or 700 steps, or that nears the slab's next image, counts as not leaving. One that is clear counts as leaving if it has energy to spare. That is its kinetic energy along the normal, less the binding that remains and the numerical drift of the total energy, of which a hot molecule, or one with atoms that weren't kicked, is charged only its rise's share. The binding comes from the slab and the fragment calculated apart, each neutral and as it stands. Kicks are tried until one that takes it off and one that doesn't lie within 6%. That assumes that a stronger kick never does less, which can fail where the atom runs into others or can take them with it. Where that seemed likely, a weaker kick was tried too.", "limits": "This is one site and one direction, and counts only the first flight. What leaves is taken to be neutral, and the electrons stay in their lowest state that was found. Their total spin is free to change, which a real flight may be too quick for, and would then cost more. There are no vibrations, which would spread the threshold, and no spin–orbit coupling, which would lower it for a heavy open-shell atom. It isn't the ion energy at which sputtering begins, since an ion passes on only part of its energy, and that has to be turned outwards.", "check_against_measurements": "Three thresholds in r²SCAN were checked against electron-beam damage. A threshold's largest part is the energy to free an atom, which was checked by 24 elements' cohesive energies, without zero-point or spin–orbit terms. In r²SCAN those are a mean of 0.36 eV (6%) off, and the differences between elements 0.51 eV (25%), of which 94% have the right sign. The three thresholds meet the marks that were set beforehand, and those differences miss theirs, of 20%. Neither check has a surface of this sort, so it's unchecked.", "slab": "Al₄₂F₄₂O₄₂, over 137 Å². The slab was cut from the bulk crystal, with 4 Al–O₃–Al layers, of which the lowest is held. Each outer Al and its three O were replaced by three F. Its back has the same ending, which is held too. Its lattice is r²SCAN+rVV10's, from our DFT code. Its free atoms were relaxed in r²SCAN in VASP, to a largest force of 0.02 eV/Å.", "threshold_in_r²SCAN": {"eV": 22.6, "between_eV": [22.03, 23.24], "found": "as the middle of those two kicks, to within 2.7%", "the_O_leaves_just_above_it_as": "O", "ratio_to_the_frozen_removal_energy": 2.17}, "the_kicked_atoms": {"about": "In r²SCAN, before the kick. Bonds are judged by distance, up to 1.25 times the covalent radii's sum, but none is counted between a compound's cations, and only one for an H on a non-metal. Bader's charges scatter by about 0.1 e between like atoms.", "kicked_mass_Da": 16.0, "depth_of_the_O_under_the_highest_atom_Å": 2.07, "bonds_to_the_rest_Å": {"O–Al": [1.84, 1.88, 1.92, 2.0]}, "in_the_way": "Going straight, a kicked O would pass 1.47 Å from Al 99. They're 1.92 Å apart at rest, and their covalent radii sum to 1.87. So it probably has to squeeze past, and the threshold may not be a measure of its bonds alone.", "Bader_charges_e": {"the_kicked_O": -1.66, "mean_of_the_atoms_that_hold_it": {"Al": 2.52}}, "the_slab's_gap_on_these_k_points_eV": 7.76}, "frozen_removal_energy": {"about": "The energy to take the kicked atoms far away with every atom frozen, theirs and the slab's, as single points on the r²SCAN structure. The slab and the free atoms are each neutral, and each the lowest that a few starting spins led to. The other methods start from r²SCAN's electronic states, and only rVV10 has long-range dispersion. Nothing relaxes, so it's more than a desorption energy.", "eV": {"r²SCAN": 10.41, "r²SCAN+rVV10": 10.53, "PBEsol": 10.42, "RPBE": 9.33, "HSE06": 9.94}, "the_methods": "agree that it costs energy", "spread_eV": 1.19, "spread_%_of_r²SCAN's": 11.5, "moments_in_r²SCAN_μB": {"free O": 2, "the slab that is left": 0.0}}, "trials_in_r²SCAN": [{"kick_eV": 14.87, "outcome": "the O turned back", "after_fs": 27, "steps_calculated": 23, "highest_rise_Å": 1.44, "drift_of_the_total_energy_%_of_the_kick": 0.3}, {"kick_eV": 18.59, "outcome": "the O turned back", "after_fs": 29, "steps_calculated": 27, "highest_rise_Å": 1.68, "drift_of_the_total_energy_%_of_the_kick": 0.2}, {"kick_eV": 22.03, "outcome": "the O turned back", "after_fs": 97, "steps_calculated": 65, "highest_rise_Å": 2.81, "gained_by_changes_of_spin_state_eV": 0.05, "drift_of_the_total_energy_%_of_the_kick": -1.8}, {"kick_eV": 23.24, "outcome": "O leaves", "after_fs": 116, "steps_calculated": 68, "highest_rise_Å": 5.3, "kinetic_energy_along_the_normal_eV": 0.74, "binding_that_remains_eV": 0.05, "spare_eV": 0.58, "gained_by_changes_of_spin_state_eV": 0.08, "drift_of_the_total_energy_%_of_the_kick": 0.4}], "the_slowest_flight_that_left": {"about": "In r²SCAN, after the kick of 23.24 eV. The rise, the kinetic energy and the pull are along the normal, for the centre of mass of the kicked atoms with any ligands that hung on them, less any that have broken away. Their moment is that within the PAW spheres, which hold only part of it.", "columns": ["fs", "rise_Å", "kinetic_energy_eV", "the_cell's_potential_energy_eV", "pull_back_eV_per_Å", "moment_μB"], "rows": [[3.28, 0.54, 20.5, 2.72, 10.24, 0.0], [6.98, 1.07, 13.19, 9.02, 15.91, 0.0], [11.73, 1.56, 5.72, 12.81, 12.56, 0.3], [19.69, 2.06, 2.34, 12.94, 2.66, 0.89], [29.88, 2.54, 1.41, 15.12, 1.47, 1.15], [43.42, 3.04, 0.94, 18.52, 0.39, 1.38], [58.33, 3.52, 0.86, 18.05, 0.06, 1.43], [73.47, 4.01, 0.82, 18.75, 0.12, 1.45], [91.91, 4.58, 0.78, 18.47, 0.05, 1.52], [106.66, 5.03, 0.75, 18.62, 0.08, 1.56]], "hardest_pull_eV_per_Å": 15.94, "at_a_rise_of_Å": 1.15, "as_O_comes_clear": {"angle_from_the_normal_deg": 1, "kinetic_energy_of_its_sideways_motion_eV": 0.0, "kinetic_energy_of_the_slab_eV": 4.64, "largest_move_of_an_atom_of_the_slab_Å": 1.17}}, "least_energy_of_a_particle_that_could_give_the_kick": {"about": "By the kinematics of one elastic head-on collision, from the r²SCAN threshold. They hold only for one direct hit from behind the atom, as by an electron that has crossed a thin foil, and aren't thresholds for a plasma's ions.", "an_ion_eV": {"He": 35.4, "Ne": 22.9, "Ar": 27.7, "Kr": 42.0, "Xe": 58.4}, "an_electron_keV": 145.0}, "tests_of_the_method": {"The frozen removal energy in r²SCAN on a shifted 2×2 mesh": {"eV": 10.43, "difference_eV": 0.02, "difference_%": 0.2}}, "structure": {"about": "In Å, with atoms counted from 0.", "cell": [[12.576, 0.0, 0.0], [-6.288, 10.891, 0.0], [0.0, 0.0, 20.3]], "symbols": ["F", "F", "F", "F", "F", "F", "F", "F", "F", "F", "F", "F", "F", "F", "F", "F", "F", "F", "F", "F", "F", "Al", "Al", "Al", "Al", "Al", "Al", "Al", "Al", "Al", "Al", "Al", "Al", "Al", "Al", "O", "O", "O", "O", "O", "O", "O", "O", "O", "O", "O", "O", "O", "O", "O", "O", "O", "O", "O", "O", "O", "Al", "Al", "Al", "Al", "Al", "Al", "Al", "Al", "Al", "Al", "Al", "Al", "Al", "Al", "O", "O", "O", "O", "O", "O", "O", "O", "O", "O", "O", "O", "O", "O", "O", "O", "O", "O", "O", "O", "O", "Al", "Al", "Al", "Al", "Al", "Al", "Al", "Al", "Al", "Al", "Al", "Al", "Al", "Al", "F", "F", "F", "F", "F", "F", "F", "F", "F", "F", "F", "F", "F", "F", "F", "F", "F", "F", "F", "F", "F"], "positions": [[10.91, 0.64, 2.0], [2.077, 10.684, 2.0], [-0.618, 2.905, 2.0], [9.472, 2.679, 2.0], [0.489, 5.791, 2.0], [-2.563, 5.307, 2.0], [4.082, 8.903, 2.0], [4.981, 4.235, 2.0], [-1.516, 7.573, 2.0], [-4.002, 7.347, 2.0], [5.521, 6.863, 2.0], [2.975, 6.017, 2.0], [6.568, 9.129, 2.0], [-0.409, 10.459, 2.0], [1.928, 3.751, 2.0], [-3.462, 9.975, 2.0], [7.466, 4.461, 2.0], [6.419, 2.195, 2.001], [1.03, 8.419, 2.001], [3.873, 1.349, 2.001], [1.388, 1.123, 2.001], [3.594, 10.373, 2.824], [4.492, 5.705, 2.824], [0.001, 7.261, 2.824], [-4.49, 8.817, 2.824], [8.984, 4.149, 2.824], [5.391, 1.038, 2.824], [0.899, 2.593, 2.824], [10.78, 2.075, 3.151], [-2.694, 6.742, 3.152], [5.39, 8.298, 3.151], [1.798, 5.186, 3.152], [0.899, 9.854, 3.152], [2.696, 0.519, 3.151], [6.289, 3.631, 3.152], [4.215, 7.147, 4.065], [2.286, 2.112, 4.066], [7.873, 3.188, 4.066], [6.975, 7.856, 4.065], [9.605, 0.924, 4.065], [4.28, 0.077, 4.066], [-0.212, 1.632, 4.065], [-4.767, 10.259, 4.066], [-1.11, 6.3, 4.065], [2.483, 9.412, 4.065], [0.622, 4.035, 4.066], [-0.276, 8.703, 4.065], [5.114, 2.48, 4.065], [10.371, 3.668, 4.065], [4.981, 9.891, 4.065], [5.879, 5.224, 4.065], [6.778, 0.556, 4.066], [-3.103, 8.335, 4.065], [1.388, 6.78, 4.065], [8.707, 5.591, 4.065], [3.382, 4.744, 4.066], [8.085, 1.556, 4.882], [-0.898, 4.668, 4.882], [2.695, 7.779, 4.882], [3.594, 3.112, 4.882], [-1.796, 9.335, 4.882], [0.001, 0.0, 4.882], [7.187, 6.224, 4.882], [8.983, 4.149, 5.424], [0.001, 7.261, 5.425], [5.39, 1.038, 5.424], [0.899, 2.594, 5.424], [4.492, 5.705, 5.424], [3.594, 10.372, 5.424], [-4.491, 8.817, 5.424], [0.214, 5.628, 6.242], [-2.285, 5.15, 6.242], [1.112, 0.961, 6.242], [6.565, 9.448, 6.242], [2.972, 6.336, 6.242], [9.197, 2.517, 6.242], [-1.52, 7.892, 6.242], [5.799, 6.706, 6.242], [11.189, 0.483, 6.242], [-0.684, 10.296, 6.242], [3.87, 1.669, 6.242], [-0.622, 3.225, 6.242], [3.807, 8.74, 6.242], [1.308, 8.262, 6.242], [6.697, 2.039, 6.242], [2.206, 3.594, 6.242], [8.361, 0.113, 6.242], [-3.184, 9.818, 6.242], [4.706, 4.073, 6.242], [7.463, 4.781, 6.242], [8.299, 7.184, 6.242], [10.78, 2.075, 7.163], [1.797, 5.187, 7.163], [-2.694, 6.742, 7.163], [2.696, 0.519, 7.163], [5.391, 8.298, 7.164], [0.899, 9.854, 7.164], [6.289, 3.631, 7.163], [3.594, 3.112, 7.476], [-0.897, 4.668, 7.476], [2.695, 7.78, 7.476], [-1.796, 9.335, 7.476], [8.085, 1.556, 7.476], [0.001, 0.0, 7.475], [7.187, 6.223, 7.476], [3.107, 4.581, 8.311], [-1.926, 3.512, 8.31], [0.618, 4.355, 8.311], [-2.825, 8.179, 8.31], [2.565, 1.956, 8.31], [1.667, 6.624, 8.311], [-1.384, 6.137, 8.31], [-4.772, 10.578, 8.311], [9.601, 1.243, 8.31], [4.211, 7.467, 8.311], [5.26, 9.735, 8.31], [-0.281, 9.022, 8.311], [7.057, 0.4, 8.311], [-2.283, 10.804, 8.311], [-0.486, 1.469, 8.311], [2.209, 9.248, 8.311], [6.7, 7.692, 8.311], [5.109, 2.799, 8.311], [7.598, 3.025, 8.311], [8.702, 5.911, 8.31], [6.158, 5.068, 8.311]], "held_atoms": [0, 1, 2, 3, 4, 5, 6, 7, 8, 9, 10, 11, 12, 13, 14, 15, 16, 17, 18, 19, 20, 21, 22, 23, 24, 25, 26, 27], "kicked_atoms": [70], "direction_of_the_kick": [0, 0, 1], "moves_of_over_0.2_Å_by_the_end_of_the_trial_at_23.24_eV": {"O 45": [0.0, 0.14, 0.16], "Al 57": [-0.16, -0.05, 0.19], "Al 58": [-0.08, 0.12, 0.16], "O 70": [-0.24, 1.61, 5.3], "O 74": [0.03, -0.1, 0.43], "O 82": [-0.03, -0.03, 0.2], "O 85": [0.08, 0.06, 0.18], "Al 92": [0.06, -0.27, 0.59], "Al 99": [0.4, 0.04, 0.85], "Al 100": [0.24, -0.05, 0.33], "F 105": [0.23, -0.26, 0.4], "F 106": [0.13, 0.06, 0.25], "F 107": [0.5, -0.57, 0.89], "F 109": [0.16, -0.22, 0.08], "F 110": [0.0, -0.03, 0.56], "F 111": [-0.18, 0.08, 0.47], "F 114": [0.26, 0.04, 0.31], "F 120": [0.0, -0.06, 0.19], "F 121": [0.15, 0.17, -0.27], "F 122": [0.11, -0.19, -0.08], "F 124": [-0.15, -0.11, 0.12]}}, "run_times": ["r²SCAN relaxation in VASP (126 atoms): 277 s on 32 vCPUs (AMD EPYC).", "single point in VASP (r²SCAN), 5 runs (125 to 126 atoms): 96 to 316 s each on 32 vCPUs (AMD EPYC, Intel Xeon).", "single points of a free atom or molecule in VASP, in several spin states (r²SCAN) (1 atoms): 37 s on 16 vCPUs (AMD EPYC).", "a leg of a r²SCAN trajectory in VASP, 9 runs (126 atoms): 292 to 4,594 s each on 32 vCPUs (AMD EPYC, Intel Xeon).", "single points in VASP (r²SCAN, r²SCAN+rVV10, PBEsol, RPBE), 2 runs (125 to 126 atoms): 156 to 269 s each on 32 vCPUs (AMD EPYC).", "single points of a free atom or molecule in VASP, in several spin states (r²SCAN, r²SCAN+rVV10, PBEsol, RPBE) (1 atoms): 45 s on 16 vCPUs (AMD EPYC).", "r²SCAN single point in VASP, with Bader's charges by critic2 (126 atoms): 146 s on 32 vCPUs (AMD EPYC).", "single points in VASP (r²SCAN, HSE06), 2 runs (125 to 126 atoms): 873 to 1,139 s each on 32 vCPUs (AMD EPYC).", "single points of a free atom or molecule in VASP, in several spin states (r²SCAN, HSE06) (1 atoms): 55 s on 16 vCPUs (AMD EPYC)."]}